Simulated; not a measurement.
{"formula": "Y4TiSi2O9F6", "space_group": "Cmcm", "property": "vacancy", "of": {"defect": "F vacancy", "site": ["F", "4c", 0, 0.3042, 0.25], "charge": 0}, "method": {"name": "r²SCAN supercell, relaxed in a fixed cell", "program": "dft", "known_error": "In 25 pure metals the vacancy's energy was 0.3 eV from the measured one on average and up to 1.1 eV off, and five vacancies other than O's in compounds with a gap were 0.2 to 1.1 eV too low; no alloy or metallic compound was checked, and of magnetic compounds only two oxides, whose O vacancies were 0.3 and 0.9 eV too high."}, "notes": ["It is in a supercell of 88 atoms that repeats every 10.6 Å.", "In the compound the chemical potential of F is at most its element's, and wherever it is lower, the vacancy costs less by as much.", "This functional tends to spread electrons that may really be localised, with a distortion and a deep level, and no starting structure was made to localise a single one.", "Only the neutral defect was calculated, though in a crystal with a gap a charged one may cost less.", "An element's sites are numbered in the order in which the structure lists them.", "The remaining notes are on the crystal's structure and ground state.", "In a wide-gap oxide of Ti, V, Nb, Ta, Mo or W, the gap in r²SCAN is typically 0 to 15% below the measured edge of absorption, by our tests."], "values": {"formation_energy_with_its_atom_put_in_its_element_eV": 4.78, "the_same_with_no_atom_moved_eV": 5.76, "element_as": "F₂ molecules", "change_of_net_moment_muB": null}, "structure": {"cell": {"a": 14.89, "b": 10.583, "c": 7.05}, "sites": [["Y", "8g", 0.1301, 0.2071, 0.25], ["Y", "8g", 0.1462, 0.5645, 0.25], ["Ti", "4a", 0, 0, 0], ["Si", "8g", 0.157, 0.8797, 0.25], ["O", "4c", 0, 0.0631, 0.25], ["O", "8g", 0.2086, 0.0147, 0.25], ["O", "8g", 0.2189, 0.7533, 0.25], ["O", "16h", 0.0942, 0.1268, 0.5573], ["F", "4c", 0, 0.3042, 0.25], ["F", "4c", 0, 0.5898, 0.25], ["F", "16h", 0.1417, 0.3873, 0.0618]], "relaxed_in": "r²SCAN", "starting_structure": "a calculated one from the Materials Project"}, "ground_state": {"method": "r²SCAN", "program": "dft", "energy_above_hull_meV_per_atom": 0, "magnetic_order": "none"}, "notes_on_the_results": {"notes": ["Of the sites that DFT relaxed, the cheapest is F1. In the unrelaxed cell, electrons or holes crowd the bands, for which our own rough estimate has taken 0.60 eV off. Without such corrections, relaxing gains 1.16 eV.", "Relaxing moves the nearest atoms: 2 Y by 0.13 Å outwards; 1 O by 0.25 Å inwards.", "It has no moment in this cell, where both spins share an odd number of electrons equally, though a lone vacancy would have at least one unpaired. A state with 1.0 μB lies 0.17 eV lower in this cell. It was set aside, since it lies higher once each has its estimated correction for band filling. That estimate is rough for such a vacancy, so its moment is unsure. The crystal's gap in r²SCAN is 3.29 eV, and the vacancy leaves 1.0 electrons in the conduction band or near it. Electrons or holes crowd the band of so small a cell, and an estimate of that, 0.43 eV, has been taken off the energy. Even so, the vacancy's energy can lie 0.5 eV from a lone one's.", "A learned potential (PET-OMat) gave DFT its first guesses, and found no other low minimum by pushing the atoms around this vacancy. Also relaxed: F3, 1.08 eV higher (its largest move is F's 0.43 Å and its highest filled level lies about 3.7 eV above the valence band). A further site was relaxed only with that potential, which puts F2 higher, though it can misrank them."]}, "run_times": {"this_property": ["The learned potential PET-OMat, relaxations of a supercell with a vacancy (87 atoms, 3 defect positions): 61 s on 16 vCPUs (AMD EPYC).", "r²SCAN relaxation in a fixed cell, 7 runs (8 k-points): from 39 s (87 atoms, 5 steps) to 80 s (87 atoms, spin-polarised, 3 steps) on 16 vCPUs (Intel Xeon), summing to 7.2 min.", "r²SCAN single point, 10 runs: from 20 s (87 atoms, 8 k-points) to 2.3 min (87 atoms, 8 k-points, spin-polarised) on 16 vCPUs, summing to 9.0 min.", "r²SCAN single point (44 atoms, 16 k-points): 20 s on 4 vCPUs (Intel Xeon).", "Together these used 4.6 vCPU-hours.", "Its runs, timed or not, include those on the perfect crystal, but not any shared ones behind its element's energy."]}}